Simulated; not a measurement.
{"formula": "CrMnAl", "space_group": "P3m1", "property": "relaxed structure and formation energy", "method": {"name": "r²SCAN", "program": "dft", "known_error": "On magnetic metals in our tests, it missed measured formation enthalpies by 0.08 eV per atom and volumes by 2% on average. Its competing phases and elements may have used any of our builds. Put on one zero, their energies agreed within 0.13 meV per atom in nine of ten, but about one magnetic run in fifty ended in another state."}, "notes": ["A learned potential took the relaxation's first steps, and DFT finished it. No distortion of lower symmetry was looked for, except any that an order of spins or orbitals brings, so the crystal may be unstable against one.", "The hull is built from a list of measured and predicted phases of these elements, in the same method. Most of those were relaxed by a learned potential and then loosely by DFT, which in a few left the potential's cell as it was.", "In our tests the cohesive energies of 22 transition metals missed by 0.4 eV per atom on average, and a compound carries its elements' errors in proportion.", "The formation energy is relative to antiferromagnetic bcc Cr, antiferromagnetic δ-Mn (lower in r²SCAN than its usual form) and fcc Al.", "r²SCAN puts the magnetic metals Cr, Fe and Co too low in energy beside many of their compounds, so one that has been made can seem unstable, most of all where that element is among its competing phases. In our tests, the formation energies of CoSb, Co₂P, Zr₂Co, HfCo₂, FeGe, FeSi and Cr₃Si lay about 0.1 to 0.2 eV per atom above measured ones, but those of Pt's alloys with Cr or Fe (CrPt₃, FePt, FePt₃ and Fe₃Pt) lay about as far below.", "r²SCAN can give a metal moments that are too large, or that the real one lacks, and can choose the wrong order.", "r²SCAN's large moments on Cr or Mn made several metals' volumes over 5% too large in our tests."], "caution": "Some of these results are doubtful; see the notes after them.", "structure": {"cell": {"a": 4.285, "c": 2.665}, "sites": [["Cr", "1a", 0, 0, 0], ["Mn", "1b", "1/3", "2/3", 0.1858], ["Al", "1c", "2/3", "1/3", 0.5763]], "relaxed_in": "r²SCAN", "before_relaxation": {"source": "a calculated one from the Alexandria database", "space_group": "P3m1", "cell": {"a": 4.045, "c": 2.59}, "sites": [["Cr", "1a", 0, 0, 0], ["Mn", "1b", "1/3", "2/3", 0.2254], ["Al", "1c", "2/3", "1/3", 0.5978]]}}, "values": {"formation_energy_eV_per_atom": -0.19, "energy_above_hull_meV_per_atom": 27, "cohesive_energy_eV_per_atom": 3.63, "band_gap_eV": 0.0, "states_at_fermi_level_per_eV_per_atom": 0.17, "unenhanced_sommerfeld_coefficient_mJ_per_K2_per_mol_of_atoms": 0.41, "density_g_per_cm3": 5.25, "volume_Å3_per_atom": 14.13, "magnetic_order": "antiferromagnetic", "kind_of_order_is_decided_in_this_method": true, "net_moment_μB_per_formula_unit": 0.0, "dimensions_of_bonding": 3, "is_polar": true, "nearest_neighbours_Å": {"Cr–Mn": 2.52, "Al–Al": 2.67}, "neighbours": {"Cr": "3 Mn at 2.52 Å, 2 Cr at 2.67 Å and 6 Al (3 at 2.72 and 3 at 2.91 Å)", "Mn": "3 Cr at 2.52 Å, 2 Mn at 2.67 Å and 6 Al (3 at 2.68 and 3 at 2.96 Å)", "Al": "2 Al at 2.67 Å, 6 Mn (3 at 2.68 and 3 at 2.96 Å) and 6 Cr (3 at 2.72 and 3 at 2.91 Å)"}, "lowest_mixture_of_other_formulas": [{"formula": "MnAl", "space_group": "P4/mmm", "share_of_atoms": 0.667, "formation_energy_eV_per_atom": -0.324, "structure_is_from": "the Materials Project"}, {"formula": "Cr", "share_of_atoms": 0.333}], "energy_above_that_mixture_meV_per_atom": 27}, "notes_on_the_results": {"notes": ["The states at the Fermi level are averaged over about 0.1 eV. Its bands overlap so little that this average may be what gives it most of them, so they and the Sommerfeld coefficient are only rough.", "Another structure of this formula, one from Alexandria in space group I4mm, lies 37 meV per atom above the crystal.", "It has no gap, as the valence and conduction bands overlap, by at least 0.12 eV."]}, "run_times": {"relaxation_and_ground_state": ["The learned potential PET-OMat, first guess at the structure, which DFT may not use (3 atoms): 12 s on 4 vCPUs (AMD EPYC).", "r²SCAN single point (3 atoms, 243 k-points, spin-polarised): 15 s on 4 vCPUs (Intel Xeon).", "r²SCAN relaxation (3 atoms, 1,125 k-points, spin-polarised, 10 steps): 44 s on 4 vCPUs (Intel Xeon).", "r²SCAN relaxation, 5 runs (spin-polarised): from 11 s (6 atoms, 525 k-points, 8 steps) to 30 s (6 atoms, 480 k-points, 14 steps) on 16 vCPUs (Intel Xeon), summing to 1.8 min.", "r²SCAN single point, 8 runs (spin-polarised): from 9 s (3 atoms, 1,125 k-points, light settings) to 24 s (6 atoms, 1,152 k-points) on 4 vCPUs (Intel Xeon), summing to 1.8 min.", "r²SCAN single point, 5 runs (spin-polarised, light settings): from 6 s (12 atoms, 400 k-points) to 9 s (6 atoms, 750 k-points) on 16 vCPUs (Intel Xeon), summing to 39 s.", "r²SCAN single point with band energies, 2 runs (6 atoms, 1,152 k-points, spin-polarised): 12 s (bands at 250 k-points) and 20 s (bands at 887 k-points) on 16 vCPUs (Intel Xeon).", "r²SCAN single point with band energies, 2 runs (6 atoms, 1,152 k-points, spin-polarised): 18 s (bands at 22 k-points) and 25 s (bands at 39 k-points) on 4 vCPUs (Intel Xeon).", "Together these used 62 vCPU-minutes."]}}